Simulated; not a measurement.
{"series": "The resistivity of Os in place of an atom in conductors for wiring", "what_changes": "the conductor, and the site in a compound", "about": "These values are gathered from the members' own records, and the series may have further members that aren't given here. A pair of members is compared in the methods that have both. The methods disagree on it if two put it in opposite orders, each by more than any stated margin, and it's otherwise too close to tell if one is within that margin. Signs are counted likewise. A percentage is null where the mean size is within the margin. Agreement between methods doesn't show that they're right.", "quantities": [{"quantity": "the added resistivity in the dilute limit, in µΩ·cm per at.%, as a mean over directions", "methods_and_checks": ["The cold residual resistivity of a lone relaxed defect, by plane-wave PAW DFT, with no spin–orbit coupling. This method passed its lab check on elemental metals. The main method differed from the measured residual resistivities of 67 solutes and vacancies, in 12 elemental metals, by 30% on average, where our limit for passing is 35%. The 6 vacancies were off by a factor of 1.6 on average (5 too high), and the 12 solutes in cobalt by a factor of 1.6 on average (11 too low). The worst was a magnetic solute, too low by a factor of 4.9 in r²SCAN, but within a quarter in three other functionals. The main method differed from 6 less certain values, among them Ru's only two, by a factor of 2.3 on average. We found no measurement for Rh, Ir or a compound."], "members": [{"member": "Cu: Os on the Cu site", "r²SCAN": 11.5, "PBEsol": 11.5, "RPBE": 11.6, "LAK": 11.8}, {"member": "Ir: Os on the Ir site", "note": "Spin–orbit coupling, which these values lack, raises the small cell's by 23%.", "r²SCAN": 0.481, "PBEsol": 0.448, "RPBE": 0.472, "LAK": 0.542}, {"member": "Mo: Os on the Mo site", "r²SCAN": 1.39, "PBEsol": 1.32, "RPBE": 1.37, "LAK": 1.46}, {"member": "Rh: Os on the Rh site", "r²SCAN": 0.957, "PBEsol": 0.886, "RPBE": 0.936, "LAK": 1.13}, {"member": "Ru: Os on the Ru site", "note": "Spin–orbit coupling, which these values lack, raises the small cell's by 45%.", "r²SCAN": 0.116, "PBEsol": 0.109, "RPBE": 0.117, "LAK": 0.15}, {"member": "Ta: Os on the Ta site", "r²SCAN": 1.76, "PBEsol": 1.64, "RPBE": 1.75, "LAK": 2.05}, {"member": "Al: Os on the Al site", "r²SCAN": 6.41, "PBEsol": 6.07, "RPBE": 6.01, "LAK": 6.69}, {"member": "Co: Os on the Co site"}, {"member": "Nb: Os on the Nb site", "r²SCAN": 1.49, "PBEsol": 1.43, "RPBE": 1.48, "LAK": 1.61}, {"member": "W: Os on the W site", "r²SCAN": 2.78, "PBEsol": 2.8, "RPBE": 3.04, "LAK": 3.79}]}]}